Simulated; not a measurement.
{"formula": "Sr2MnPdO6", "space_group": "R-3", "property": "magnetic ground state among collinear orders", "method": {"name": "r²SCAN+U (U = 1.7 eV on Mn)", "program": "dft", "known_error": "On oxides and halides with a U in our tests, it told rightly whether a magnet has a net moment or is an antiferromagnet in 158 of 184, missed measured ordered moments by 0.3 μB on average, and gave an order to 10 of 11 that really have none. Its competing phases and elements may have used any of our builds. Put on one zero, their energies agreed within 0.13 meV per atom in nine of ten, but about one magnetic run in fifty ended in another state."}, "notes": ["The moments are spins alone, and a site's is that within a sphere whose radius is about 0.4 of its atom's shortest bond.", "In our tests on oxides, the gap in r²SCAN with a U missed measured ones by 0.5 eV on average, and was about as often too wide as too narrow."], "caution": "Some of these results are doubtful; see the notes after them.", "values": {"magnetic_order": "ferromagnetic", "kind_of_order_is_decided_in_this_method": true, "net_moment_μB_per_formula_unit": 3.0, "magnetisation_T": 0.3, "site_moments_μB": {"Mn": 2.69, "Pd": 0.07}, "list_of_orders": [{"order": "parallel spins", "energy_meV_per_magnetic_atom": 0}, {"order": "spins opposed in 2/3 of the Mn–Mn pairs at 5.44 Å", "energy_meV_per_magnetic_atom": 4.0}, {"order": "spins opposed in 1/6 of the Mn–Mn pairs at 5.44 Å", "energy_meV_per_magnetic_atom": 14.5}, {"order": "spins opposed in 1/3 of the Mn–Mn pairs at 5.44 Å", "energy_meV_per_magnetic_atom": 26}, {"order": "spins opposed in all of the Mn–Mn pairs at 5.44 Å", "energy_meV_per_magnetic_atom": 26}]}, "structure": {"cell": {"a": 5.54, "c": 13.202}, "sites": [["Sr", "6c", 0, 0, 0.2501], ["Mn", "3a", 0, 0, 0], ["Pd", "3b", 0, 0, 0.5], ["O", "18f", 0.0092, 0.4493, 0.7482]], "relaxed_in": "r²SCAN+U (U = 1.7 eV on Mn)", "starting_structure": "a calculated one from the Alexandria database"}, "ground_state": {"method": "r²SCAN+U", "program": "dft", "energy_above_hull_meV_per_atom": 64}, "notes_on_the_results": {"notes": ["By their coarse meshes of k-points, the list's energies can be several meV off.", "This is the lowest state found from ten collinear starts. The list's distances and energies, per Mn, are from rougher runs with fewer k-points, on the structure relaxed from parallel spins. With the full k-points, and relaxed only where that promised a gain, the best other state lies 4.3 meV per Mn higher. The list leaves out the state without moments, which lies at +2732.", "The electrons with a U may settle in several states, and this is the lowest that a search found in this cell."]}}